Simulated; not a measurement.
{"formula": "BaNi2Si2", "space_group": "Cmcm", "property": "surface energy and work function", "of": {"face": "(1 1 1)", "termination": "Si, with Ni at 0.31 Å beneath it as cut"}, "method": {"name": "r²SCAN on a slab", "program": "dft", "known_error": "In our r²SCAN tests, work functions were 0.2 eV too low on average and up to 0.7 (37 faces of 16 crystals), and five elements' mean surface energies within 21% of measurement; compounds' are untested."}, "notes": ["Those differ slightly, which adds to the error of any difference between the runs, and can by itself fail a check.", "The slab has no spin, so any moment that Ni would take up at the face is left out.", "The surface stress is rough: in our test on one face of a metal, it went from 0.8 to 1.9 N/m with the mesh and the thickness.", "The cut breaks 7.8 Ba–Si (3.35 to 3.47 Å), 7.8 Ni–Si (2.24 to 2.28 Å), 5.9 Ni–Ni (2.63 to 2.73 Å), 3.9 Ba–Ba (4.18 Å), 3.9 Ba–Ni (3.34 Å) and 2.0 Si–Si (2.50 Å) bonds per nm², besides 7.8 Ba–Si (3.86 Å) contacts, for the two new faces together.", "The slab is bare and stoichiometric. A learned potential (PET-OMat) chose its cut and starting positions, from which r²SCAN relaxed it. A reconstruction may have been missed, and no other thickness was tried."], "structure": {"cell": {"a": 6.45, "b": 5.326, "c": 11.484}, "sites": [["Ba", "4c", 0, 0.2029, 0.25], ["Ni", "8e", 0.204, 0, 0], ["Si", "8f", 0, 0.3113, 0.565]], "relaxed_in": "r²SCAN", "starting_structure": "a measured one from the Crystallography Open Database", "slab": {"atoms": 30, "thickness_A": 11.6, "surface_cell": {"a": 4.18, "b": 12.22, "gamma": 86.3}}}, "values": {"surface_energy_J_per_m2": 1.29, "work_function_eV": 4.33, "tensile_surface_stress_averaged_over_directions_N_per_m": 0.0, "outer_atoms_move_out_from_slab_middle_A": {"Si": -0.06}}, "ground_state": {"method": "r²SCAN", "program": "dft", "energy_above_hull_meV_per_atom": 0, "magnetic_order": "none"}, "run_times": {"this_property": ["The learned potential PET-OMat, first guess at the structure, which DFT may not use (10 atoms): 10 s on 4 vCPUs (AMD EPYC).", "The learned potential PET-OMat, screening and relaxations of candidate slabs, 3 runs (at most 112 atoms): from 57 s (1 face) to 4.2 min (13 faces) on 16 vCPUs (AMD EPYC), summing to 6.2 min.", "r²SCAN relaxation in a fixed cell, 3 runs (cell with vacuum): from 28 s (20 atoms, 42 k-points, 4 steps) to 71 s (30 atoms, 27 k-points, 5 steps) on 16 vCPUs (AMD EPYC), summing to 2.2 min.", "r²SCAN single point (20 atoms, 99 k-points, cell with vacuum): 56 s on 16 vCPUs (AMD EPYC).", "r²SCAN single point, 5 runs: from 19 s (10 atoms, 1,040 k-points) to 62 s (30 atoms, 65 k-points, cell with vacuum) on 16 vCPUs (AMD EPYC), summing to 3.6 min.", "Together these used 3.5 vCPU-hours.", "These runs were for 3 cuts of its faces together."]}}